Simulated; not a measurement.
{"formula": "Ba3Gd2P4S16", "space_group": "Pbcn", "property": "the band gap in LAK, TASK, mTASK or HLE17, semilocal stand-ins for a hybrid", "method": {"name": "a meta-GGA made for gaps, starting from the crystal as relaxed in r²SCAN", "program": "VASP 6.6.1", "settings": {"functional": "HLE17"}, "run_in": "HLE17", "in_general": "Each meta-GGA is self-consistent on the ground state's structure and magnetic order, without spin–orbit coupling. Against measured gaps, our mean signed errors for s–p semiconductors and for insulators over 4.5 eV were: TASK +0.1 and −0.5 eV, mTASK +0.4 and +0.5, LAK −0.2 and −2.4, HLE17 −0.3 and −1.7, and r²SCAN −0.6 and −2.5. All were low for oxides with empty d shells, and TASK averaged −0.7 in oxides and fluorides. VASP gives the levels, and our own scripts find the band edges. Any check in GPAW calls Libxc through a wrapper of our own for LAK and HLE17, and makes some of its PAW files afresh.", "caveats": ["In an insulator, potentials of this kind put the f levels of Gd too near the Fermi level. So a real gap that involves them usually comes out too small, and is often missing where the shell holds electrons.", "HLE17's authors scaled its exchange and correlation empirically, partly to match semiconductors' measured band gaps, and this crystal may have been among those used."]}, "notes": ["In an insulator, potentials of this kind put the f levels of Gd too near the Fermi level. So a real gap that involves them usually comes out too small, and is often missing where the shell holds electrons."], "structure": {"cell": {"a": 19.313, "b": 10.374, "c": 12.767}, "sites": [["Ba", "4c", 0, 0.1173, 0.25], ["Ba", "8d", 0.2275, 0.2109, 0.608], ["Gd", "8d", 0.0737, 0.3718, 0.8876], ["P", "8d", 0.1033, 0.4959, 0.1399], ["P", "8d", 0.131, 0.0616, 0.9518], ["S", "8d", 0.0176, 0.3881, 0.1004], ["S", "8d", 0.0323, 0.118, 0.9146], ["S", "8d", 0.0694, 0.32, 0.6686], ["S", "8d", 0.1464, 0.0687, 0.1117], ["S", "8d", 0.1497, 0.1158, 0.3948], ["S", "8d", 0.1526, 0.434, 0.2684], ["S", "8d", 0.1682, 0.4938, 0.5152], ["S", "8d", 0.1922, 0.2058, 0.8872]], "relaxed_in": "r²SCAN", "starting_structure": "a measured one from the Crystallography Open Database"}, "values": {"band_gap_in_HLE17_in_eV": 0.66, "excess_of_the_least_direct_gap_over_the_band_gap_in_HLE17_in_eV": 0}, "notes_on_the_results": {"notes": ["Band gap in HLE17, by VASP, on the structure and in the magnetic order that r²SCAN gave: 0.66 eV, direct, at Γ.", "Band gap in r²SCAN itself, by our DFT code in the ground state: 2.59 eV, direct, at Γ.", "Moments within atomic spheres in HLE17: Gd 6.83 μB (r²SCAN has 6.98)."]}, "run_times": {"this_calculation": ["VASP, HLE17 ground state and band-edge search, including its r²SCAN start (100 atoms, 4 k-points, spin-polarised): 19 h on 60 vCPUs (AMD EPYC)."]}}